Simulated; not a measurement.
{"formula": "La2RuAu", "space_group": "P4/mmm", "property": "optical response and colour of a metal", "method": {"name": "r²SCAN", "program": "dft", "known_error": "In our tests on 21 metals, its reflectance near 633 nm missed the measured one by 4 percentage points in the median, but by 19 to 28 in copper, TiN and AuAl₂, and in an earlier test by 38 in VN."}, "notes": ["The spectrum is that of independent particles, without local fields or spin–orbit coupling. The free electrons' damping isn't calculated, but taken as 0.1 eV. The transitions between bands are smeared by 0.1 eV, and their lifetimes, which would smooth peaks and dips, are left out.", "A reflectance is a flat surface's at normal incidence, and the colour is that of its mirror reflection in daylight. They and ε are means over polarisations. The film is free-standing and has that mean ε, and the sunlight is AM1.5G. The sphere is far smaller than the wavelength, and a value for a range is a mean over photon energy. The dip is the lowest clear local minimum from 390 to 750 nm, and its place is only rough.", "r²SCAN puts the filled d bands of Au too high, so any transitions from them begin too low, in a true metal by some tenths of an eV. r²SCAN misplaces the f levels of La, so the transitions from or to them are unreliable.", "The lowest plasmon is taken as the first energy at which ε₁ rises through zero with an ε₂ under 2, or under 5 if that zero is sharp. The strongest peak of energy loss can lie far higher. Over 8 eV ε₁ often grazes zero, so the plasmon can be many eV wide, and another zero could have counted. Its energy hasn't been tested against measurement."], "caution": "The crystal's structure or ground state is in some doubt; see the notes after the results.", "structure": {"cell": {"a": 3.565, "c": 7.723}, "sites": [["La", "2g", 0, 0, 0.2291], ["Ru", "1c", 0.5, 0.5, 0], ["Au", "1d", 0.5, 0.5, 0.5]], "relaxed_in": "r²SCAN", "starting_structure": "a calculated one from the Alexandria database"}, "values": {"unscreened_plasma_energy_of_free_electrons_eV": 4.45, "least_unscreened_plasma_energy_over_polarisations_eV": 4.25, "polarisation_of_plasmon_and_onset": "none, as they are those of the mean ε", "lowest_plasmon_eV": 11.18, "interband_onset_eV": null, "reflectance_percent": {"450 nm": 53, "550 nm": 55, "633 nm": 53, "650 nm": 53}, "permittivity_at_633_nm": {"ε1": 3.6, "ε2": 23}, "dip_in_reflectance": {"wavelength_nm": 670, "reflectance_percent": 52}, "interband_ε2": {"0.5 eV": 45, "0.75 eV": 29, "1 eV": 25, "1.25 eV": 23, "1.5 eV": 21, "2 eV": 23, "3 eV": 15, "5 eV": 7.3}, "colour_CIELAB": {"L*": 79, "a*": -3, "b*": 2, "C*": 4}, "sunlight_absorbed_by_an_opaque_piece_percent": 43, "daylight_through_a_10_nm_film_percent": 20, "width_of_hyperbolic_range_eV": 0.0, "absorption_of_a_small_sphere_in_water_um2_per_um3": {"400 to 700 nm": 14, "700 to 1350 nm": 5.7}, "mean_interband_ε2_from_800_to_2500_nm": 26}, "ground_state": {"method": "r²SCAN", "program": "dft", "energy_above_hull_meV_per_atom": 64, "magnetic_order": "none"}, "notes_on_the_results": {"notes": ["The free electrons' plasma energy is 4.45 eV (4.5 across c and 4.2 along c). The mean ε₁ first rises through zero at 1.30 eV, but with an ε₂ of 23 that is too damped to count as a plasmon. The lowest zero that is sharp, or has little loss, is the plasmon at 11.18 eV.", "The mean ε₂ of the transitions between bands is already over 1 at 0.3 eV, the lowest energy that is looked at, so no onset is given. A clear window, in which it stays under 1 just above the plasmon, is looked for only where the plasmon lies under 5 eV.", "At 633 nm, depending on the polarisation, it reflects 51% across c and 57% along c, a contrast of 6 points.", "Between 0.5 and 5 eV, a small sphere of it in water absorbs with its most prominent peak at 4.72 eV, where its cross-section for each volume is 73 μm² per μm³ and ε is −2.2 + 6.4i. The sphere's plasmon needs ε₁ near −3.5 and a small ε₂.", "From 0.81 eV to 1.45 eV, ε₁ is negative for one polarisation and positive for another, and that is the widest of several such stretches. But to count as hyperbolic it has to be larger in size than ε₂ in both, and no such range is 0.05 eV wide. Within that stretch it comes nearest at 0.98 eV, where ε is −14 + 28i across c and 11 + 25i along c.", "The remaining notes are on the crystal's structure and ground state.", "Another structure of this formula, one from OQMD in space group Amm2, lies 60 meV per atom below the crystal."]}, "run_times": {"this_property": ["r²SCAN single point with independent-particle optics (4 atoms, 576 k-points, 87 bands, k·p interpolation between the k-points): 73 s on 4 vCPUs (Intel Xeon)."]}}